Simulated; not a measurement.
{"material": "amorphous Al₈₆La₈Y₆ oxynitride with 30% N", "nominal_atomic_percent": {"Al": 37.32, "La": 3.47, "N": 16.98, "O": 39.62, "Y": 2.6}, "how_its_cells_were_made": "The learned potential PET-MAD-S 1.6 cooled 6 melts of about 99 atoms (starting temperature 3400 to 3700 K) at 74 to 82 K/ps, with its pressure corrected to DFT's, to 45% of their starting temperature, and then to 300 K in a few ps. VASP, in r²SCAN+rVV10 without spin, then relaxed each glass's atoms and volume at 0 K. Springs kept the hot anions from pairing. So fast a quench leaves more disorder than a real glass has, and the composition may really crystallise or unmix.", "cell": "Number 2 of 6. One cell's values scatter about the glass's.", "atoms_in_the_cell": {"Al": 37, "La": 4, "N": 17, "O": 39, "Y": 2}, "structure": {"method": "A learned potential's quench, last relaxed in r²SCAN+rVV10 by our DFT code.", "cubic_cell_side_angstrom": 10.554, "positions_angstrom": {"Al": [[9.01, 0.93, 6.85], [9.63, 4.43, 2.86], [3.52, 9.73, 9.53], [6.48, 10.5, 2.63], [0.92, 8.73, 0.92], [1.24, 1.58, 4.87], [1.47, 8.91, 3.89], [9.68, 6.64, 0.44], [4.47, 6.41, 0.12], [3.22, 3.33, 2.92], [1.01, 10.42, 8.44], [2.58, 6.73, 6.51], [7.14, 5.19, 1.32], [7.95, 8.76, 7.65], [3.81, 0.23, 4.27], [3.61, 0.96, 7.06], [10.11, 3.74, 5.82], [0.28, 8.26, 5.94], [8.64, 1.86, 4.03], [10.11, 6.8, 8.13], [7.05, 3.24, 6.43], [2.27, 3.63, 7.01], [1.64, 5.63, 1.3], [8.61, 9.46, 4.54], [6.31, 0.82, 8.19], [4.59, 4.99, 5.28], [5.61, 6.38, 7.58], [5.72, 2.65, 3.57], [6.0, 10.02, 10.22], [4.46, 5.82, 2.78], [3.98, 9.01, 1.96], [2.19, 6.77, 9.48], [8.05, 8.16, 1.89], [2.58, 3.57, 10.19], [4.75, 1.46, 0.92], [7.92, 2.35, 1.27], [1.59, 5.58, 4.39]], "La": [[0.79, 1.61, 1.41], [5.48, 3.62, 9.1], [9.48, 3.27, 9.06], [7.97, 6.02, 5.06]], "N": [[2.78, 4.99, 5.85], [1.03, 10.04, 10.26], [7.66, 2.01, 7.66], [4.34, 10.19, 0.61], [2.88, 5.37, 10.43], [3.38, 2.65, 1.05], [4.8, 4.17, 3.65], [9.25, 2.67, 2.54], [2.56, 5.3, 2.81], [10.39, 4.92, 4.45], [4.97, 9.66, 3.39], [1.73, 7.46, 5.03], [9.73, 8.43, 1.31], [8.21, 9.89, 6.25], [6.29, 1.71, 2.05], [5.86, 4.73, 6.67], [9.96, 1.83, 5.38]], "O": [[5.03, 6.6, 4.4], [4.11, 10.28, 5.91], [7.38, 9.96, 8.95], [8.04, 0.23, 3.53], [3.44, 7.94, 9.73], [5.4, 5.27, 1.24], [9.25, 8.22, 8.74], [1.05, 7.09, 0.25], [2.0, 0.04, 4.22], [5.08, 9.9, 8.62], [7.93, 5.07, 2.9], [1.4, 6.72, 7.93], [10.11, 0.83, 8.26], [7.04, 9.51, 1.15], [9.65, 7.07, 6.45], [9.71, 5.72, 9.42], [10.32, 9.09, 4.41], [7.87, 6.71, 0.85], [0.9, 9.33, 7.11], [10.42, 5.34, 1.53], [0.89, 3.15, 10.36], [6.84, 7.53, 6.99], [5.52, 6.06, 9.27], [4.37, 7.34, 1.67], [9.01, 1.47, 0.22], [7.09, 2.55, 4.75], [2.13, 8.85, 2.25], [2.71, 0.35, 8.43], [5.92, 1.37, 9.98], [4.19, 7.24, 6.95], [2.38, 1.99, 6.21], [8.55, 4.23, 6.47], [7.73, 8.16, 3.67], [5.08, 1.84, 7.37], [0.54, 3.8, 7.26], [1.63, 2.59, 3.46], [7.56, 3.82, 0.27], [4.15, 1.81, 3.76], [3.16, 3.4, 8.52]], "Y": [[9.23, 9.99, 10.17], [5.35, 8.52, 5.44]]}}, "density": {"method": "The volume that VASP's r²SCAN+rVV10 gave after the learned potential's quench.", "known_error": "It was 4% from the measured density (root mean square) in 45 oxide glasses and dense films.", "g_per_cm3": 3.66}, "thermal_conductivity": {"method": "Calculated by the harmonic theory of Allen and Feldman, in r²SCAN+rVV10 without spin, by our plane-wave PAW DFT code. That relaxed the cell's atoms again at its volume, to 0.003 eV/Å, and found its force constants by perturbation theory, at 500 eV and Γ. They were interpolated to 4×4×4 wavevectors, with the long-ranged forces of the Born charges. A mode's diffusivity sums its couplings to the others by the heat flux, and we gave that sum's delta function a Gaussian's standard deviation of 1.5 meV, which is four spacings of the lower half of the modes. The modes have Bose–Einstein statistics, and the structure is frozen at every temperature. Anharmonicity, the long free paths of sound waves, any electrons' heat and a film's interfaces are left out.", "known_error": "It usually reads low, and it failed its check on films. For about 55 bulk oxide glasses at room temperature, it gave a median 0.8 of the measured value, and 0.65 to 1.1 for eight in ten. About a quarter of those were measured as diffusivities, which we multiplied by our own heat capacities. For 19 oxide and nitride films the median was 0.8 too, but that range was 0.5 to 1.6, and it predicted the changes between one laboratory's films no better than assuming none. In–Zn and In–Ga–Zn oxides read 0.45 to 0.75, and no oxide of Hf or Zr could be checked. Other temperatures are nearly unchecked, and the cold values can be much lower still, as Si₃N₄'s was at 100 K.", "at_300_k_w_per_m_k": 1.16, "along_x_y_and_z_at_300_k_w_per_m_k": [1.17, 1.06, 1.24], "by_temperature_w_per_m_k": {"100 K": 0.435, "150 K": 0.699, "200 K": 0.902, "250 K": 1.05, "300 K": 1.16, "400 K": 1.3, "500 K": 1.38, "600 K": 1.43}}, "dielectric_response": {"method": "Perturbation theory in r²SCAN+rVV10 by our DFT code, on a shifted 2×2×2 mesh, with the ions' part from the harmonic modes at Γ. One soft mode can dominate that part in a cell.", "known_error": "These weren't themselves checked against measurements. In 356 oxide cells both constants were a median 2% above those of a method in VASP, whose static constant erred by about 25% against measured oxides. That one was 1.6 to 1.8 times too high for five of nine films with much La or Zr, and only 0.4 to 0.6 of the four highest measured constants, those of Nb₂O₅, SrTa₂O₆, LaLuO₃ and a bismuth borate.", "electronic_dielectric_constant": 3.53, "static_dielectric_constant": 10.6, "mean_born_charges_e": {"Al": 2.64, "La": 3.94, "N": -2.34, "O": -2.07, "Y": 3.54}}, "run_times": ["r²SCAN+rVV10 relaxation, perturbation theory with a field and Allen–Feldman sums in our DFT code (99 atoms): 326 s on 16 vCPUs (AMD EPYC)."]}